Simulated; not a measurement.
{"formula": "Ba2NpO2(PO4)2", "space_group": "C2/m", "property": "Bader charges", "method": {"name": "r²SCAN+U (U = 1 eV on Np), with Bader's analysis of the density", "program": "our DFT code", "known_error": "In our tests on over 100 crystals, our DFT code's and VASP's mean charges of an element differed by 0.01 e in the median, and by about 0.3 e at most, in perchlorates, where our DFT code's match a calculation with all the electrons."}, "notes": ["Sites are numbered by element in the order of the structure's list, and are given only where an element's atoms differ by 0.05 e or more.", "A Bader charge is not an oxidation state: in a salt it's usually smaller, and in an alloy it also counts how the atoms share the space.", "Our own script averages the atoms' charges, and gives any maximum of the density on a bond between two like atoms of a non-metal or metalloid to those atoms.", "The values leave out spin–orbit coupling.", "The remaining notes are on the crystal's structure and ground state.", "The ground state's moments on neptunium are the spins alone, without the orbital moments that spin–orbit coupling brings. The real moments on neptunium, and their order, may be quite different, or they may vanish.", "With spin–orbit coupling a gap in r²SCAN+U is usually too narrow, so it needn't be nearer the real one than the gap without.", "r²SCAN+U can choose the wrong magnetic order, or give one to a crystal that really has none."], "caution": "The crystal's structure or ground state is in some doubt; see the notes after the results.", "structure": {"cell": {"a": 12.571, "b": 5.465, "c": 6.999, "beta": 103.02}, "sites": [["Ba", "4i", 0.3373, 0, 0.2927], ["Np", "2a", 0, 0, 0], ["P", "4i", 0.3525, 0, 0.7758], ["O", "4i", 0.0291, 0, 0.7649], ["O", "4i", 0.2431, 0, 0.629], ["O", "4i", 0.4482, 0, 0.6774], ["O", "8j", 0.1411, 0.2738, 0.084]], "relaxed_in": "r²SCAN+U (U = 1 eV on Np)", "starting_structure": "a guess, made by putting other elements into another crystal's structure, and relaxing or resizing it with learned potentials"}, "values": {"mean_charges_e": {"Ba": 1.71, "Np": 2.92, "P": 3.86, "O": -1.41}, "charges_of_unlike_sites_e": {"O1": -0.88, "O2": -1.57, "O3": -1.57, "O4": -1.5}, "mean_basin_volumes_Å3": {"Ba": 24.9, "Np": 14.6, "P": 2.9, "O": 16.3}}, "ground_state": {"method": "r²SCAN+U", "program": "our DFT code", "energy_above_hull_meV_per_atom": 0, "magnetic_order": "ferromagnetic", "kind_of_order_is_decided_in_this_method": false}, "notes_on_the_results": {"notes": ["The remaining notes are on the crystal's structure and ground state.", "The magnetic order is undecided, since the lowest states are too close to rank with confidence.", "The gap depends on the order: in r²SCAN+U and on the same k-points, another state, with opposed spins and no net moment, has a gap that is 0.07 eV wider."]}, "run_times": {"this_property": ["Our DFT code, r²SCAN+U single point with Bader charges (15 atoms, 192 k-points, spin-polarised): 28 s on 16 vCPUs (AMD EPYC)."]}}